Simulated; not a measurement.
{"formula": "Gd2SbI2", "space_group": "P-3m1", "property": "Bader charges", "method": {"name": "r²SCAN+rVV10, with Bader's analysis of the density", "program": "our DFT code", "known_error": "In our tests on over 100 crystals, our DFT code's and VASP's mean charges of an element differed by 0.01 e in the median, and by about 0.3 e at most, in perchlorates, where our DFT code's match a calculation with all the electrons."}, "notes": ["A Bader charge is not an oxidation state: in a salt it's usually smaller, and in an alloy it also counts how the atoms share the space.", "Our own script averages the atoms' charges, and gives any maximum of the density on a bond between two like atoms of a non-metal or metalloid to those atoms.", "Electrons between the atoms, as in an electride, count as an atom's unless the density has a maximum there.", "The values leave out spin–orbit coupling.", "The remaining notes are on the crystal's structure and ground state.", "Without a U, r²SCAN+rVV10 can turn an insulating oxide or halide with moments into a metal."], "caution": "The crystal's structure or ground state is in some doubt; see the notes after the results.", "values": {"mean_charges_e": {"Gd": 1.61, "Sb": -1.79, "I": -0.71}, "mean_basin_volumes_Å3": {"Gd": 19.5, "Sb": 40.5, "I": 47.8}}, "structure": {"cell": {"a": 4.344, "c": 10.757}, "sites": [["Gd", "2d", "1/3", "2/3", 0.1597], ["Sb", "1a", 0, 0, 0], ["I", "2d", "1/3", "2/3", 0.659]], "relaxed_in": "r²SCAN+rVV10", "starting_structure": "a calculated one from the Alexandria database"}, "ground_state": {"method": "r²SCAN+rVV10", "program": "our DFT code", "energy_above_hull_meV_per_atom": 0, "magnetic_order": "antiferromagnetic"}, "notes_on_the_results": {"notes": ["The remaining notes are on the crystal's structure and ground state.", "r²SCAN+rVV10 can choose the wrong magnetic order in a metal."]}, "run_times": {"this_property": ["Our DFT code, r²SCAN+rVV10 single point with Bader charges (5 atoms, 576 k-points, spin-polarised): 71 s on 16 vCPUs (Intel Xeon)."]}}